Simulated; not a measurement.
{"series": "RuI2* → RuI* + I*, on the clean faces of conductors", "what_changes": "the face", "about": "These values are gathered from the members' own records, and the series may have further members that aren't given here. A pair of members is compared in the methods that have both. The methods disagree on it if two put it in opposite orders, each by more than any stated margin, and it's otherwise too close to tell if one is within that margin. Signs are counted likewise. A percentage is null where the mean size is within the margin. Agreement between methods doesn't show that they're right.", "quantities": [{"quantity": "the reaction's energy, in eV", "methods_and_checks": ["Plane-wave PAW DFT. rev-vdW-DF2 made the structures and vibrations, from starts that learned potentials proposed, and r²SCAN+rVV10, optB88-vdW and RPBE are single points on those structures. optB88-vdW is close kin to rev-vdW-DF2, so their agreement shows little, and RPBE has no dispersion, so it binds large fragments too weakly. A star marks what is adsorbed. Each fragment is alone in its cell on a clean face, where a film that grows is crowded and rough. Energies are electronic, with no zero-point energy unless they say so. Against 9 binding energies of H, O and small molecules on Ru, Rh and Ir, derived from measurements, the mean absolute error was 0.33 eV (29% of the mean size) in rev-vdW-DF2, 0.49 (43%) in r²SCAN+rVV10, 0.33 (29%) in optB88-vdW and 0.29 (25%) in RPBE. In rev-vdW-DF2, all of them were too strong. RPBE's error is mostly that of NH₃ and two alkanes, which it binds too weakly or not at all. In rev-vdW-DF2, 7 differences between them of over 0.2 eV (0.61 on average) were 25% off, and 100% had the right sign. So rev-vdW-DF2 missed our pass mark (0.2 eV and 25%, with differences under 50% off and 85% right in sign). Trends between faces are barely tested. No measured case had a halogen, a precursor or a large ligand, or was on Mo or a compound. In all 26 whole reactions that were checked against tabulated enthalpies (of metal halides, carbonyls and RuO₄), all four methods put the way from the gaseous precursor to the film too far uphill, by a mean 1.6 to 1.9 eV a molecule (47% to 57% of the mean size). Their spread doesn't show this error, and how it's shared among the steps is unknown."], "members": [{"member": "CsCl-type RuSi(110)", "rev-vdW-DF2": 0.5, "r²SCAN+rVV10": 0.43, "optB88-vdW": 0.49, "RPBE": 0.47}, {"member": "Ru(0001)", "note": "RuI* has a pose 0.17 eV lower in rev-vdW-DF2 that counts as broken, though its Ru–I distance is only 3.49 Å, so its energy depends on where a bond is taken to end.", "rev-vdW-DF2": -0.02, "r²SCAN+rVV10": -0.05, "optB88-vdW": -0.06, "RPBE": -0.08}], "agreement": {"margin": 0.05, "all methods but RPBE": {"on_each_member's_sign": {"agree": 1, "disagree": 0, "too_close_to_tell": 1}, "on_each_pair's_order": {"agree": 1, "disagree": 0}}, "all methods": {"on_each_member's_sign": {"agree": 1, "disagree": 0, "too_close_to_tell": 1}, "on_each_pair's_order": {"agree": 1, "disagree": 0}}, "r²SCAN+rVV10 against rev-vdW-DF2": {"on_each_member's_sign": {"agree": 1, "disagree": 0, "too_close_to_tell": 1}, "on_each_pair's_order": {"agree": 1, "disagree": 0}, "mean_difference": -0.05, "mean_absolute_difference_as_percent_of_the_mean_size": 19.2, "mean_absolute_difference_in_changes_between_members_as_percent_of_their_mean_size": 7.7}, "optB88-vdW against rev-vdW-DF2": {"on_each_member's_sign": {"agree": 1, "disagree": 0, "too_close_to_tell": 1}, "on_each_pair's_order": {"agree": 1, "disagree": 0}, "mean_difference": -0.025, "mean_absolute_difference_as_percent_of_the_mean_size": 9.6, "mean_absolute_difference_in_changes_between_members_as_percent_of_their_mean_size": 5.8}, "RPBE against rev-vdW-DF2": {"on_each_member's_sign": {"agree": 1, "disagree": 0, "too_close_to_tell": 1}, "on_each_pair's_order": {"agree": 1, "disagree": 0}, "mean_difference": -0.045, "mean_absolute_difference_as_percent_of_the_mean_size": 17.3, "mean_absolute_difference_in_changes_between_members_as_percent_of_their_mean_size": 5.8}}}, {"quantity": "the barrier, as the rise from the reactants to the highest of them, the top and the products, in eV", "methods_and_checks": ["Plane-wave PAW DFT. rev-vdW-DF2 made the structures and vibrations, from starts that learned potentials proposed, and r²SCAN+rVV10, optB88-vdW and RPBE are single points on those structures. optB88-vdW is close kin to rev-vdW-DF2, so their agreement shows little, and RPBE has no dispersion, so it binds large fragments too weakly. A star marks what is adsorbed. Each fragment is alone in its cell on a clean face, where a film that grows is crowded and rough. Energies are electronic, with no zero-point energy unless they say so. Against 15 barriers of small molecules on Ru, Rh, Ir and NiAl, derived from measurements (three are those of functionals that match molecular beams, one of them RPBE), the mean absolute error was 0.41 eV (46% of the mean size) in rev-vdW-DF2, 0.50 (55%) in r²SCAN+rVV10, 0.35 (39%) in optB88-vdW and 0.16 (18%) in RPBE. On average rev-vdW-DF2 put the 7 from the gas 0.56 eV (77%) too low, the 5 splittings on the surface 0.29 eV (31%) too low and the 3 recombinations 0.28 eV (22%) too high. In rev-vdW-DF2, 29 differences between them of over 0.2 eV (0.87 on average) were 58% off, and 86% had the right sign. So rev-vdW-DF2 missed our pass mark (0.2 eV and 25%, with differences under 50% off and 85% right in sign). RPBE met it. Trends between faces are barely tested. No measured case had a halogen, a precursor or a large ligand, or was on Mo or a silicide. In all 26 whole reactions that were checked against tabulated enthalpies (of metal halides, carbonyls and RuO₄), all four methods put the way from the gaseous precursor to the film too far uphill, by a mean 1.6 to 1.9 eV a molecule (47% to 57% of the mean size). Their spread doesn't show this error, and how it's shared among the steps is unknown."], "members": [{"member": "CsCl-type RuSi(110)", "rev-vdW-DF2": 0.63, "r²SCAN+rVV10": 0.55, "optB88-vdW": 0.62, "RPBE": 0.62}, {"member": "Ru(0001)", "note": "RuI* has a pose 0.17 eV lower in rev-vdW-DF2 that counts as broken, though its Ru–I distance is only 3.49 Å, so its energy depends on where a bond is taken to end.", "rev-vdW-DF2": 0.05, "r²SCAN+rVV10": 0.05, "optB88-vdW": 0.06, "RPBE": 0.08}], "agreement": {"margin": 0.05, "all methods but RPBE": {"on_each_member's_sign": {"agree": 1, "disagree": 0, "too_close_to_tell": 1}, "on_each_pair's_order": {"agree": 1, "disagree": 0}}, "all methods": {"on_each_member's_sign": {"agree": 1, "disagree": 0, "too_close_to_tell": 1}, "on_each_pair's_order": {"agree": 1, "disagree": 0}}, "r²SCAN+rVV10 against rev-vdW-DF2": {"on_each_member's_sign": {"agree": 1, "disagree": 0, "too_close_to_tell": 1}, "on_each_pair's_order": {"agree": 1, "disagree": 0}, "mean_difference": -0.04, "mean_absolute_difference_as_percent_of_the_mean_size": 11.8, "mean_absolute_difference_in_changes_between_members_as_percent_of_their_mean_size": 13.8}, "optB88-vdW against rev-vdW-DF2": {"on_each_member's_sign": {"agree": 1, "disagree": 0, "too_close_to_tell": 1}, "on_each_pair's_order": {"agree": 1, "disagree": 0}, "mean_difference": 0.0, "mean_absolute_difference_as_percent_of_the_mean_size": 2.9, "mean_absolute_difference_in_changes_between_members_as_percent_of_their_mean_size": 3.4}, "RPBE against rev-vdW-DF2": {"on_each_member's_sign": {"agree": 1, "disagree": 0, "too_close_to_tell": 1}, "on_each_pair's_order": {"agree": 1, "disagree": 0}, "mean_difference": 0.01, "mean_absolute_difference_as_percent_of_the_mean_size": 5.9, "mean_absolute_difference_in_changes_between_members_as_percent_of_their_mean_size": 6.9}}}]}